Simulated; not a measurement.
{"formula": "Sr6GeO8", "space_group": "Fm-3m", "property": "lattice thermal conductivity", "of": {"temperature_K": 600}, "method": {"name": "the phonons' Boltzmann equation with three-phonon, four-phonon and isotope scattering, and wave-like tunnelling between branches, on forces from r²SCAN", "program": "The DFT code, phono3py 4.13 and FourPhonon 1.3, with our own scripts for the force constants", "known_error": "In our tests near 300 K, some in PBEsol, crystals that were too anharmonic for this method or had imaginary modes came out at 0.3 to 4 times the measured value."}, "notes": ["The crystal is taken as perfectly ordered, and any mixing of its elements on one kind of site, as in a solid solution, would usually lower the conductivity, and greatly if their masses differ widely.", "Wavevectors q are in the reciprocal axes of the conventional cell.", "The remaining notes are on the crystal's structure and ground state.", "The gap in r²SCAN is typically 20 to 30% too narrow, by our tests."], "caution": "Some of these results are doubtful; see the notes after them.", "values": {"conductivity_W_per_m_K": null}, "structure": {"cell": {"a": 10.017}, "sites": [["Sr", "24d", 0, 0.25, 0.25], ["Ge", "4a", 0, 0, 0], ["O", "8c", 0.25, 0.25, 0.25], ["O", "24e", 0.1994, 0, 0]], "relaxed_in": "r²SCAN", "starting_structure": "a guess, made by putting other elements into a structure that a learned potential had relaxed, and scaling its cell"}, "ground_state": {"method": "r²SCAN", "program": "dft", "energy_above_hull_meV_per_atom": 143, "magnetic_order": "none"}, "notes_on_the_results": {"notes": ["The conductivity isn't settled, since at 600 K the calculated widths of its phonons are on average 11.2% of their frequencies, and we trust this perturbation theory only up to 8%. The fitted force constants give no imaginary phonon.", "The solution itself came to 2.18 W/(m K), as a mean over directions. That and the figures below may be far off, and count as no values. In our tests, crystals that were too anharmonic mostly came out at 0.4 to 0.9 times their measured conductivities, but CuI at 4 times. The force constants were fitted to the forces in 42 randomly displaced supercells, with Born charges found by perturbation theory with r²SCAN.", "The heat capacity is 2.38 MJ/(m³ K). In displacements as large as classical thermal motion's, the cubic forces are 23% of the harmonic ones. The strongest bonds set that figure, which says little of a loosely held atom. Over all the modes, most of which carry little heat, the phonons' widths are on average 11.2% of their frequencies. Four-phonon collisions make 10% of the scattering of those that carry the heat.", "Half of the heat is carried by phonons below 52 cm⁻¹, and nine tenths below 167, in a spectrum that reaches 515. Half is carried by free paths of over 20 nm, in modes that hold 0.50% of the heat capacity. Half is carried by phonons that are faster than 3.2 km/s, and half by those that live longer than 5.8 ps. These medians follow whichever modes still carry the heat, so more scattering can raise them.", "By frequency, in steps of 25 cm⁻¹ from zero, the shares of the heat are 22, 26, 22, 12, 5, 1, 3, 1, 2 and 1%, with 5% above 250. By branch, counted from the lowest at each wavevector, the first 6 carry 30, 23, 19, 4, 2 and 6%, and the other 39 together 16%.", "These are the 8 modes with the largest shares of the heat on this mesh of 729 wavevectors, each with its number of equivalent wavevectors, its frequency, speed and lifetime, and their joint share: branch 3 at q = (1/9, 1/9, 1/9), ×8, 38 cm⁻¹, 5.8 km/s, 13 ps, 8.5%; branch 1 at q = (2/9, 0, 0), ×6, 24 cm⁻¹, 3.2 km/s, 46 ps, 6.5%; branch 2 at q = (2/9, 0, 0), ×6, 24 cm⁻¹, 3.2 km/s, 46 ps, 6.5%; branch 1 at q = (1/9, 1/9, 1/9), ×8, 23 cm⁻¹, 3.4 km/s, 19 ps, 4.4%; branch 2 at q = (1/9, 1/9, 1/9), ×8, 23 cm⁻¹, 3.4 km/s, 19 ps, 4.4%; branch 1 at q = (2/9, 2/9, 0), ×12, 35 cm⁻¹, 3.2 km/s, 16 ps, 3.9%; branch 1 at q = (4/9, 2/9, 0), ×24, 53 cm⁻¹, 2.9 km/s, 11 ps, 3.4%; branch 2 at q = (1/3, 1/9, 1/9), ×24, 42 cm⁻¹, 3.3 km/s, 7.5 ps, 3.3%. The modes nearest Γ also stand for the longer waves that the mesh misses, so their shares, and those of the lowest frequencies, depend on the mesh.", "It would be 10% higher without four-phonon scattering, the same with one isotope of each element, and the same by relaxation times. Tunnelling between modes gives 23% of it, or 0.50 W/(m K), which is left out of the shares of the heat above. Our own correction for the longest sound waves, which phono3py's mesh samples poorly, gives 12% of the conductivity. In grains of 100 nm, whose walls scatter every phonon, it is 1.75 W/(m K), or 80% as much. Of the heat in those grains, tunnelling aside, half is carried below 66 cm⁻¹ and nine tenths below 212, and the lowest three branches carry 64%. Tunnelling isn't calculated again for the mean values without four-phonon scattering, with one isotope of each element and in grains, but is held at 0.50 W/(m K).", "By the fitted force constants, the lowest optical mode at Γ is 73 cm⁻¹, with 100% of its kinetic energy on Sr; and the lowest mode of the waves that double the cell, at L, is 72 cm⁻¹, moving the atoms mostly across the wavevector, with 85% of its kinetic energy on Sr.", "At 600 K its phonons are strongly damped. Heat then also shifts their frequencies, which is left out, and can change the value by a third or more.", "A separate calculation of its harmonic spectrum, by frozen waves, found no imaginary mode at its own wavevectors."]}, "run_times": {"this_property": ["Drawing of randomly displaced supercells: 1 s on 4 vCPUs (Intel Xeon).", "r²SCAN single point, 34 runs: from 12 s (60 atoms, 2 k-points) to 30 s (60 atoms, 4 k-points) on 4 vCPUs (AMD EPYC), summing to 11 min.", "r²SCAN single point, 12 runs: from 10 s (75 atoms, 4 k-points) to 25 s (75 atoms, 2×2×2 k-mesh) on 16 vCPUs, summing to 2.9 min.", "r²SCAN DFPT permittivity and Born charges with their ground state (15 atoms, 4×4×4 k-mesh, further k-points of its own for the field's response): 15 s on 16 vCPUs (AMD EPYC).", "phono3py and FourPhonon, phonon Boltzmann transport with three-phonon scattering and randomly sampled four-phonon processes, after a fit of force constants to given forces (15 atoms, 729 three-phonon q-points): 1.8 min on 16 vCPUs (Intel Xeon).", "Together these used 2.1 vCPU-hours."]}}